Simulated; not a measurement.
{"material": "amorphous SiO₂/largely crystalline HfO₂ with an oxide layer of 75% Ge and 25% B", "family": "dipole layers between amorphous silica and largely crystalline hafnia", "design": {"dopant": "Ge", "codopant": "B", "share": 25}, "added_cations_1e14_per_cm2": {"B": 1.81, "Ge": 5.44}, "method": "Learned potentials made this structure. NEP89 quenched the two films, and PET-MAD relaxed them, and then, with every mass set to 25 u, melted the middle of the stack at 5000 K, held it at 3200 K for 4.5 ps, cooled it to 1400 K in 9 ps and then to 100 K, and relaxed it. r²SCAN at 500 eV (PAW, Γ point, dipole correction) then relaxed it for up to 12 steps, towards 0.12 eV/Å. Atoms tagged 0 stayed where the potentials put them, and those tagged 2 moved as one body. The undoped stacks' and crystalline oxides' values were calculated beforehand in the DFT code, with the same PAW files. A threshold shift is the vacuum step of a blank, which is the same stack with a layer of HfO₂, less this stack's.", "check_against_measurements": "This method missed its check: for six elements, differences between mean shifts were 0.32 V off, where 0.25 was allowed and predicting no change gives 0.44. That supports a large change's direction, and not its size. The other quantities are unchecked. No measured shift was compared for B. No measured shift was compared for Ge.", "limits": "There is no silicon channel, gate metal or fixed charge, and the layer was put at the interface by hand. The potentials have no explicit long-range electrostatics. PET-MAD's energies favour large dipoles more than r²SCAN's do, so it probably exaggerates differences between layers. The slab's free faces can set its gap. The melt's height is fixed by an assumed volume for each oxide, which the added thickness mostly repeats.", "note": "This is one small glass. Its step scatters from glass to glass by 0.6 to 1.2 V, depending on the layer, so only the mean of many is a prediction. A state's shares are as the DFT code divides it among the atoms, and another division would give other shares.", "zero_of_the_shifts": "The blank only adds HfO₂ to HfO₂, which should shift nothing, yet its vacuum step lies 0.26 ± 0.05 V from that of the stack with no layer, for an unknown cause. So the zero of these shifts is unsure by about that much, and those from the blank were mostly more negative than the measured ones. This layer's mean shift is negative from the blank and positive from the stack with no layer, so the calculation doesn't show which way it moves a threshold.", "threshold_shift_of_all_cells_V": {"mean": -0.161, "standard_error": 0.087, "cells": 124, "mean_from_the_stack_with_no_layer": 0.099}, "r2SCAN": {"vacuum_step_hafnia_less_silica_eV": -2.147, "slab_gap_eV": 4.098, "highest_filled_state_shares": {"O": 0.95, "Si": 0.01, "Hf": 0.02, "Ge": 0.0, "B": 0.02}, "lowest_empty_state_shares": {"O": 0.4, "Si": 0.0, "Hf": 0.59, "Ge": 0.01, "B": 0.0}, "threshold_shift_V": 1.399, "largest_force_left_eV_per_angstrom": 0.091, "dopants": {"B": {"effective_coordination_number": 2.99, "oxygen_bond_angstrom": 1.361, "share_of_its_oxygens_on_Si": 0.4, "share_of_its_oxygens_on_Hf": 0.2}, "Ge": {"effective_coordination_number": 3.97, "oxygen_bond_angstrom": 1.744, "share_of_its_oxygens_on_Si": 0.16, "share_of_its_oxygens_on_Hf": 0.53}}, "Si_O_Si_bridges": 44, "oxygens_on_one_Si": 8, "O_O_bonds": 0}, "structure_from_the_learned_potentials": {"cell_angstrom": [10.5, 10.5, 29.0], "elements": "O Si Si O Si Si O O O O O O O O Si Si O Si O O Si O Si O O O O O O O O O Si Si Si Si O Si O O O O O O O O O Si Si Si O O Si O Si Si Si O O Si O Si O O O O O O O O Si O O O O Hf O Hf Hf O O Hf O O Hf O O O O O O O O O Hf O O O O Hf Hf O Hf Hf Hf O O Hf O Hf O O Hf Hf Hf O Hf O Hf Hf O Hf O O O O O O O O O O O O Hf O O Hf O O Hf Hf O O O O O O O Ge O Ge Ge Ge O O B O Ge Ge O O O O O B O", "tags": "00111101010010011110101010000111100000111001111110000100010111100000100121211221211121122222111212121221122221222221121211111112212111122221121211111111111111111111111", "positions_angstrom": [[3.792, 8.636, 7.689], [7.759, 6.128, 5.956], [10.418, 1.675, 9.514], [4.656, 9.236, 12.57], [10.283, 8.788, 8.801], [1.935, 9.568, 10.954], [2.529, 9.743, 5.76], [4.111, 5.159, 9.888], [0.84, 8.974, 7.563], [9.734, 7.294, 9.064], [9.82, 1.981, 8.091], [0.315, 0.647, 6.071], [0.594, 9.327, 10.084], [5.934, 2.507, 5.665], [5.158, 8.145, 8.43], [4.551, 0.004, 13.573], [8.271, 3.523, 11.902], [3.087, 1.284, 9.279], [5.914, 0.077, 14.447], [5.305, 6.587, 8.048], [1.574, 3.531, 14.131], [7.894, 6.068, 7.567], [5.0, 5.277, 11.255], [7.062, 10.428, 5.62], [6.648, 2.983, 9.807], [6.581, 5.103, 5.508], [7.075, 1.338, 7.817], [5.059, 8.904, 5.382], [7.426, 7.683, 5.547], [5.081, 8.322, 10.034], [2.679, 8.164, 11.253], [6.692, 0.409, 10.024], [7.56, 4.113, 10.566], [0.003, 4.905, 6.094], [1.467, 10.311, 6.844], [2.9, 5.617, 5.889], [6.392, 8.9, 7.687], [5.436, 4.038, 5.973], [4.762, 3.969, 12.157], [9.065, 4.238, 17.935], [9.244, 1.153, 10.449], [0.161, 3.307, 5.941], [8.515, 2.015, 5.768], [6.57, 5.352, 10.881], [1.464, 10.393, 12.269], [1.362, 1.951, 9.968], [3.66, 2.381, 10.435], [8.224, 10.409, 9.994], [6.103, 1.613, 9.065], [7.073, 1.446, 6.199], [10.377, 5.223, 7.693], [4.625, 1.343, 8.397], [3.629, 8.592, 6.053], [8.759, 4.778, 9.672], [6.535, 8.962, 6.048], [9.963, 1.967, 6.471], [4.356, 5.309, 8.312], [2.544, 3.028, 12.958], [9.2, 5.596, 5.373], [3.81, 2.651, 12.027], [3.05, 10.398, 10.139], [4.296, 8.126, 11.464], [8.99, 9.798, 8.66], [1.372, 5.433, 5.421], [4.016, 4.548, 5.302], [2.956, 5.472, 7.514], [5.168, 4.098, 7.588], [2.117, 0.875, 7.918], [10.204, 0.922, 13.514], [3.246, 7.139, 5.481], [9.157, 5.873, 8.546], [8.318, 9.244, 11.06], [4.262, 7.396, 23.698], [4.49, 1.547, 16.542], [0.764, 10.21, 23.654], [4.228, 2.71, 18.248], [0.911, 9.016, 20.069], [0.764, 3.59, 22.164], [4.264, 8.842, 22.176], [7.239, 2.197, 16.78], [6.016, 5.005, 21.682], [2.217, 5.206, 19.566], [5.989, 4.108, 18.138], [2.888, 4.456, 17.716], [4.263, 3.59, 22.166], [0.382, 0.881, 19.665], [5.653, 6.819, 17.756], [6.016, 10.255, 21.692], [0.763, 4.956, 23.638], [7.761, 10.21, 23.653], [7.766, 4.957, 23.639], [2.514, 5.004, 21.683], [7.535, 6.244, 19.643], [5.134, 1.459, 19.404], [2.237, 0.007, 19.576], [7.761, 2.152, 23.694], [8.676, 3.068, 14.74], [7.761, 7.397, 23.697], [0.599, 6.251, 19.34], [6.012, 6.252, 23.268], [6.325, 0.512, 16.265], [4.261, 2.15, 23.697], [0.764, 8.844, 22.179], [9.62, 2.377, 19.142], [9.779, 1.547, 15.384], [2.514, 2.476, 21.881], [9.514, 7.729, 21.887], [7.763, 8.843, 22.177], [9.512, 10.256, 21.697], [5.688, 5.53, 19.573], [6.012, 7.729, 21.886], [2.513, 10.256, 21.694], [9.512, 6.251, 23.269], [9.512, 1.009, 23.278], [2.513, 6.252, 23.268], [3.859, 6.587, 19.517], [9.277, 5.381, 19.65], [0.763, 2.152, 23.693], [9.52, 9.753, 19.573], [6.013, 1.005, 23.275], [4.678, 5.229, 15.578], [4.106, 8.164, 18.15], [5.773, 9.652, 17.705], [2.735, 9.667, 17.744], [0.634, 3.73, 19.977], [0.595, 10.244, 15.897], [8.156, 0.836, 19.26], [9.512, 2.477, 21.883], [4.267, 10.208, 23.65], [7.718, 8.971, 20.123], [4.264, 4.956, 23.639], [7.412, 5.15, 16.058], [2.978, 7.099, 16.813], [4.26, 9.274, 19.939], [6.263, 10.379, 19.597], [9.514, 5.004, 21.681], [6.011, 2.477, 21.882], [7.762, 3.591, 22.164], [2.514, 7.73, 21.886], [4.158, 3.977, 20.006], [2.46, 0.668, 16.246], [2.513, 1.007, 23.276], [8.152, 3.606, 20.111], [0.763, 7.396, 23.698], [8.428, 10.443, 15.812], [0.254, 4.029, 13.333], [1.378, 2.298, 15.244], [10.033, 1.926, 17.312], [7.797, 8.309, 13.05], [9.684, 9.208, 16.201], [9.984, 9.2, 12.759], [6.014, 6.183, 16.156], [9.011, 4.098, 13.387], [8.142, 7.227, 14.343], [4.636, 6.644, 12.03], [2.526, 1.633, 18.276], [0.212, 10.382, 12.852], [4.493, 1.355, 12.694], [3.062, 5.465, 16.238], [7.515, 3.841, 17.192], [8.452, 5.739, 13.517], [9.553, 8.824, 17.861], [3.334, 10.409, 14.667], [2.057, 4.85, 14.978], [9.515, 7.713, 15.322], [8.726, 8.946, 12.314], [6.598, 7.482, 15.175]]}, "structure_after_r2SCAN": {"cell_angstrom": [10.5, 10.5, 29.0], "elements": "O Si Si O Si Si O O O O O O O O Si Si O Si O O Si O Si O O O O O O O O O Si Si Si Si O Si O O O O O O O O O Si Si Si O O Si O Si Si Si O O Si O Si O O O O O O O O Si O O O O Hf O Hf Hf O O Hf O O Hf O O O O O O O O O Hf O O O O Hf Hf O Hf Hf Hf O O Hf O Hf O O Hf Hf Hf O Hf O Hf Hf O Hf O O O O O O O O O O O O Hf O O Hf O O Hf Hf O O O O O O O Ge O Ge Ge Ge O O B O Ge Ge O O O O O B O", "tags": "00111101010010011110101010000111100000111001111110000100010111100000100121211221211121122222111212121221122221222221121211111112212111122221121211111111111111111111111", "positions_angstrom": [[3.792, 8.636, 7.689], [7.759, 6.128, 5.956], [10.412, 1.678, 9.519], [4.605, 9.111, 12.518], [10.274, 8.775, 8.787], [1.946, 9.457, 10.904], [2.529, 9.743, 5.76], [4.133, 5.086, 9.884], [0.84, 8.974, 7.563], [9.733, 7.285, 9.071], [9.82, 1.981, 8.091], [0.315, 0.647, 6.071], [0.576, 9.296, 10.075], [5.934, 2.507, 5.665], [5.158, 8.145, 8.43], [4.547, -0.16, 13.545], [8.276, 3.322, 11.815], [3.093, 1.233, 9.277], [5.908, -0.207, 14.428], [5.305, 6.587, 8.048], [1.525, 3.179, 14.133], [7.894, 6.068, 7.567], [4.987, 5.166, 11.272], [7.062, 10.428, 5.62], [6.626, 2.974, 9.769], [6.581, 5.103, 5.508], [7.075, 1.338, 7.817], [5.059, 8.904, 5.382], [7.426, 7.683, 5.547], [5.106, 8.276, 10.034], [2.675, 8.032, 11.131], [6.69, 0.395, 10.026], [7.563, 4.054, 10.549], [0.003, 4.905, 6.094], [1.467, 10.311, 6.844], [2.9, 5.617, 5.889], [6.392, 8.9, 7.687], [5.436, 4.038, 5.973], [4.714, 3.873, 12.191], [9.021, 3.782, 17.895], [9.252, 1.12, 10.442], [0.161, 3.307, 5.941], [8.515, 2.015, 5.768], [6.573, 5.255, 10.972], [1.476, 10.173, 12.283], [1.362, 1.919, 9.968], [3.674, 2.276, 10.47], [8.219, 10.383, 10.016], [6.102, 1.59, 9.059], [7.073, 1.446, 6.199], [10.377, 5.223, 7.693], [4.625, 1.343, 8.397], [3.629, 8.592, 6.053], [8.746, 4.78, 9.679], [6.535, 8.962, 6.048], [9.963, 1.967, 6.471], [4.356, 5.309, 8.312], [2.534, 2.763, 12.972], [9.2, 5.596, 5.373], [3.835, 2.508, 12.055], [3.036, 10.331, 10.115], [4.279, 8.002, 11.413], [8.971, 9.768, 8.677], [1.372, 5.433, 5.421], [4.016, 4.548, 5.302], [2.956, 5.472, 7.514], [5.168, 4.098, 7.588], [2.117, 0.875, 7.918], [10.127, 0.593, 13.475], [3.246, 7.139, 5.481], [9.157, 5.873, 8.546], [8.287, 9.241, 11.111], [4.21, 6.898, 23.657], [4.484, 1.134, 16.556], [0.713, 9.713, 23.612], [4.209, 2.253, 18.249], [0.864, 8.54, 20.029], [0.712, 3.093, 22.122], [4.213, 8.344, 22.135], [7.255, 1.772, 16.73], [5.964, 4.508, 21.64], [2.179, 4.741, 19.529], [5.948, 3.665, 18.089], [2.881, 4.015, 17.681], [4.211, 3.092, 22.124], [0.328, 0.4, 19.608], [5.626, 6.392, 17.705], [5.964, 9.758, 21.65], [0.711, 4.458, 23.597], [7.71, 9.712, 23.611], [7.714, 4.459, 23.597], [2.462, 4.507, 21.641], [7.509, 5.757, 19.614], [5.162, 1.01, 19.374], [2.188, -0.471, 19.532], [7.709, 1.654, 23.653], [8.599, 2.713, 14.675], [7.709, 6.899, 23.655], [0.569, 5.787, 19.331], [5.961, 5.754, 23.227], [6.303, 0.102, 16.256], [4.21, 1.652, 23.655], [0.712, 8.346, 22.137], [9.572, 1.894, 19.074], [9.702, 1.194, 15.326], [2.462, 1.978, 21.84], [9.462, 7.232, 21.845], [7.712, 8.346, 22.136], [9.46, 9.758, 21.655], [5.656, 5.067, 19.538], [5.961, 7.231, 21.844], [2.461, 9.759, 21.652], [9.461, 5.753, 23.227], [9.46, 0.511, 23.236], [2.461, 5.754, 23.227], [3.83, 6.12, 19.484], [9.252, 4.891, 19.607], [0.712, 1.655, 23.651], [9.476, 9.273, 19.527], [5.961, 0.507, 23.234], [4.642, 4.852, 15.526], [4.073, 7.723, 18.115], [5.726, 9.203, 17.666], [2.706, 9.241, 17.699], [0.58, 3.259, 19.939], [0.582, 9.856, 15.825], [8.112, 0.342, 19.176], [9.461, 1.979, 21.841], [4.216, 9.71, 23.609], [7.679, 8.488, 20.08], [4.213, 4.458, 23.597], [7.378, 4.75, 16.024], [2.933, 6.679, 16.804], [4.211, 8.804, 19.91], [6.23, 9.894, 19.556], [9.462, 4.507, 21.639], [5.96, 1.979, 21.84], [7.71, 3.094, 22.122], [2.462, 7.233, 21.845], [4.122, 3.508, 19.982], [2.406, 0.296, 16.225], [2.462, 0.509, 23.234], [8.108, 3.112, 20.069], [0.712, 6.899, 23.656], [8.406, 10.045, 15.776], [0.205, 3.652, 13.332], [1.332, 1.928, 15.221], [10.042, 1.486, 17.256], [7.813, 7.989, 12.941], [9.678, 8.826, 16.135], [10.02, 8.882, 12.704], [5.996, 5.797, 16.086], [8.972, 3.767, 13.351], [8.118, 6.908, 14.247], [4.606, 6.541, 12.02], [2.501, 1.203, 18.297], [0.213, 10.081, 12.821], [4.566, 1.236, 12.735], [3.037, 5.054, 16.222], [7.47, 3.429, 17.134], [8.436, 5.405, 13.487], [9.566, 8.412, 17.789], [3.313, 10.194, 14.614], [1.964, 4.492, 15.003], [9.487, 7.35, 15.243], [8.734, 8.723, 12.275], [6.573, 7.101, 15.1]]}, "run_times": ["melt and quench of 2 cells with the learned potential PET-MAD, 64 runs (167 atoms): 2,628 to 5,734 s each on 4 vCPUs (AMD EPYC, Intel Xeon).", "r²SCAN relaxation, 127 runs (167 atoms): 89 to 947 s each on 16 vCPUs (AMD EPYC, Intel Xeon).", "HSE06 single point, 4 runs (167 atoms): 550 to 1,149 s each on 16 vCPUs (AMD EPYC, Intel Xeon)."]}